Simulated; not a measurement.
{"formula": "Mn2N", "space_group": "P4_2/mnm", "property": "plasma frequency and Fermi velocity", "method": {"name": "r²SCAN", "program": "The DFT code and BoltzTraP2 26.3.1", "known_error": "In our tests on 28 metals, its plasma frequencies missed the measured ones by 13% in the median and were mostly too high, most of all in the magnets Fe and FeSn, at 1.7 and 2.6 times the measured."}, "notes": ["BoltzTraP2 interpolated the bands from 621 irreducible k-points. The sums over the Fermi surface are at 300 K, without spin–orbit coupling. The plasma frequency is Drude's, unscreened. All electrons are taken to have one mean free path λ, which isn't calculated. Correlations that make electrons heavier are left out.", "These are the figures of the magnetic order that is given, and can change much with that order.", "The remaining notes are on the crystal's structure and ground state.", "r²SCAN can give a metal moments that are too large, or that the real one lacks, and can choose the wrong order.", "r²SCAN's large moments on Mn made several metals' volumes over 5% too large in our tests."], "values": {"plasma_frequency_eV": 2.24, "rms_fermi_velocity_1e5_m_per_s": 2.68, "resistivity_times_mean_free_path_1e-16_ohm_m2": 31.1, "lowest_plasma_frequency_eV": 1.86, "highest_plasma_frequency_eV": 2.4, "resistivity_times_mean_free_path_along_best_axis_1e-16_ohm_m2": 28.1, "resistivity_times_mean_free_path_along_worst_axis_1e-16_ohm_m2": 32.8}, "structure": {"cell": {"a": 4.81, "c": 2.951}, "sites": [["Mn", "4f", 0.2972, 0.2972, 0], ["N", "2a", 0, 0, 0]], "relaxed_in": "r²SCAN", "starting_structure": "a calculated one from the Alexandria database"}, "ground_state": {"method": "r²SCAN", "program": "dft", "energy_above_hull_meV_per_atom": 5, "magnetic_order": "antiferromagnetic"}, "notes_on_the_results": {"notes": ["The plasma frequency is 2.40 eV in the ab plane and 1.86 along c, with a root mean square of 2.24. On their own k-mesh, these sums have 0.30 states per eV and atom at the Fermi level.", "The resistivity times λ is 32.8 × 10⁻¹⁶ Ω m² in the ab plane and 28.1 along c, with a harmonic mean of 31.1.", "The remaining notes are on the crystal's structure and ground state.", "The crystal's relaxation began in space group Pnnm with 6 atoms in the primitive cell, and ended within 0.03 Å of the higher symmetry of space group P4_2/mnm."]}, "run_times": {"this_property": ["r²SCAN single point with band energies, 5 runs (12 atoms, 720 k-points, spin-polarised): from 30 s (bands at 95 k-points) to 75 s (bands at 621 k-points) on 16 vCPUs (AMD EPYC), summing to 4.0 min.", "BoltzTraP2, band interpolation and Boltzmann transport, 3 runs (12 atoms, 8 bands): from 4 s (95 irreducible k-points) to 7 s (621 irreducible k-points) on 4 vCPUs (AMD EPYC), summing to 17 s.", "Together these used 66 vCPU-minutes."]}}